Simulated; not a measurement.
{"property": "core-level binding energies and their shifts (XPS)", "surface": "hydroxylated wurtzite ZnO(0001), with 5.6 bridging OH per nm²", "species": "What this step leaves on the surface.", "step": "Surface group's replacement, on hydroxylated wurtzite ZnO(0001), with 5.6 bridging OH per nm²: EtOH replaces a surface OH with OEt, releasing H₂O", "equation": "OH* + EtOH → OEt* + H₂O", "notation": "A star marks what is bound to the surface.", "molecules": ["EtOH, ethanol", "H₂O, water"], "structure_from": "r²SCAN+rVV10 in our DFT code relaxed it, after a search with a learned potential. In that functional the step's energy is -0.20 eV, where a negative one is downhill. That doesn't show that the step occurs, and the product may have lower forms.", "series": ["Core levels after a step on several surfaces: EtOH replaces a surface OH with OEt, releasing H₂O, changing the surface", "Core levels after a step on hydroxylated wurtzite ZnO(0001), with 5.6 bridging OH per nm²: HY replaces a surface OH with Y, releasing H₂O, changing the molecule HY"], "slab": "The slab was cut from the bulk crystal, with 4 bilayers, of which the lowest 2 are held. It has one OH for every two top Zn, at places that were sought with the learned potential PET-MAD and ranked in r²SCAN+rVV10. Its back has H on half of the O, which fills its bands. Here its cell has 54 O, 48 Zn, 16 H and 2 C in all, on 1.08 nm², which makes 0.92 of the added species per nm². The slab is undoped, so the field of the crystal's spontaneous polarisation isn't screened by carriers.", "definition": "A binding energy is the energy that takes one electron out of that atom's core shell, with the other electrons relaxed and the nuclei held, as in the main line of an X-ray photoelectron spectrum (XPS). It counts from the clean face's vacuum level, with the substrate's own lines held where they are on the clean face, as spectra are aligned in practice. A measured spectrum counts from the sample's Fermi level, and so lies several eV lower, so it's the distances between the lines here, the substrate's included, that compare with one. A shift is this line less the other, so that a positive one is a higher binding energy. Its initial-state part is the change in the depth of the shell's Kohn–Sham level without a hole, and its final-state part is the rest, which is negative where the hole is better screened. Satellites, multiplets and vibrations are left out.", "method": "Plane-wave PAW DFT in VASP 6.6.1, in r²SCAN, HSE06 and PBEsol, all on that one structure, with a cutoff of 450 eV, real-space projectors, Gaussian smearing of 0.05 eV, the Γ point, and the Coulomb kernel cut off across the vacuum. The PAW files are O, Zn, H and C. Each energy is the difference of two self-consistent total energies, with and without the hole (ΔSCF). The hole is spherical and has no spin, and the rest of the core is frozen. The runs have no spin. The electron leaves the slab. Our own classical correction turns the thin slab, with a hole in every cell, into a thick solid with one hole. It treats the hole as a charge in a layered dielectric (after Komsa and Pasquarello, Phys. Rev. Lett. 110, 095505, 2013), whose permittivity is the slab's own answer to a field in r²SCAN. With a hole the bands' fillings are held, with few or no empty bands, so VASP's warnings of too few bands and of their order are expected. The energy is minimised until a step gains under 3 meV, or for at most 16 steps (twice, if those still gain over 30), in PBEsol from the ground state's orbitals, and then in each other functional from the last one's. That aims at the state which grows out of the ground state, though where the hole pulls an empty level down, electrons can drift into it. Charges are Bader's, from critic2, and count the hole's own. They're only a rough guide to a shift, since a hole makes its atom's basin swell, and the border between two atoms of one element moves easily. So a species' gain of Bader electrons overstates what the hole draws from the slab, most of all where its atom is bonded to the surface. A bond here is a distance within about 0.4 Å of the sum of two covalent radii.", "scale": "The calculation gives only differences, so each functional is made to match one measured line of each element, which no shift depends on: O 1s at 539.9 eV in H2O gas (as given by Ozaki et al., 2016); C 1s at 290.84 eV in CH4 gas (as given by Wang and Chong, 2025); Zn 2p3/2 at 1021.8 eV from the Fermi level in zinc (as given by the X-Ray Data Booklet), with HSE06 made to match r²SCAN on ZnMe2 gas instead. ", "known_errors": "Our lab check was on OH, water and small molecules on oxides, half of them on TiO₂. r²SCAN missed 14 measured shifts between two lines of one element in one sample by 0.30 eV on average, or 11% of their mean size (HSE06 by 0.31 eV and PBEsol by 0.29 eV), and by 1.1 at most, and had the right sign in 14 of the 14 of 0.2 eV or more. It missed 4 distances between lines of unlike elements by 0.34 eV on average, or 0.16% (HSE06 by 0.26 eV and PBEsol by 0.53 eV), and by 0.5 at most. That met our own marks. The scale of Zn is set in a metallic crystal, and carries over to other materials less well. On such scales r²SCAN's binding energies of gases were off from measurements by -0.1 to +0.1 eV for Sn, -1.2 to -0.3 eV for Ti, -1.1 to -0.3 eV for Cr, +0.3 to +0.4 eV for Fe and +0.2 to +0.9 eV for Co (at most 0.3%), and no other element was tested. A distance between such a line and another element's has that error too, and shifts between like compounds should be surer. On the molecules by which we chose the PAW files, r²SCAN's shifts differed on average from those of all-electron PySCF, whose whole core relaxes, by 0.03 eV for O (2%; 8 molecules; 0.05 eV in the final-state part alone), 0.05 eV for C (1%; 10 molecules; 0.03 eV in the final-state part alone) and 0.14 eV for Zn (6%; 3 molecules; 0.29 eV in the final-state part alone). In tests on a few insulators and semiconductors, a line moved by 0.03 eV on average and 0.16 at most with the holes twice as far apart, at the same coverage (21 holes, in PBEsol); by 0.03 eV on average and 0.10 at most with a thicker slab (9 holes, in PBEsol); by 0.01 eV on average and 0.08 at most with a finer k-mesh (15 holes, in PBEsol); by 0.03 eV on average and 0.13 at most with a cutoff of 600 eV and exact projectors (9 holes, in r²SCAN). Between our thin slabs of one compound, the distance of the substrate's own lines from each other varies by up to about 0.4 eV (0.7 in SrTiO₃). No shift of a surface species from a free molecule was checked against measurements, and such a one also has the error of the face's vacuum level. The lines are for this coverage, and include the field of the species in the other cells. In three PBEsol tests outside metals, a quarter of the coverage moved a line by 0.14 to 0.37 eV, or 14 to 27% of the species' change to the vacuum level. A line also depends on its structure: bonds 0.02 Å shorter moved one molecule's Hf 4f by 0.22 eV.", "substrate": {"about": "Its own lines are of a hole on one atom near the clean slab's middle, which is only 5 Å under its outermost atoms, moved by their initial-state shifts to the mean of that element's atoms there.", "doubt": "This polar slab has a field of its own, which tilted the inner levels by about 0.14 eV a bilayer in a PBEsol test of one ending. That lowers the top's lines against the substrate's own by roughly 0.2 eV, which isn't taken out, and can be most of a shift.", "binding_energy_eV": {"Zn 2p3/2": {"r²SCAN": 1024.07, "HSE06": 1024.06, "PBEsol": 1024.09}, "O 1s": {"r²SCAN": 533.28, "HSE06": 533.11, "PBEsol": 533.52}}, "standard_deviation_of_those_atoms'_levels_in_r²SCAN_eV": {"Zn": 0.13, "O": 0.07}, "electronic_permittivity_in_the_slab's_middle_in_r²SCAN": 4.6, "change_of_the_vacuum_level_from_the_clean_face's_in_r²SCAN_eV": 0.14}, "lines": [{"line": "O 1s", "atom": "O1", "which_is": "O in C2H5O, bonded to C, and to 3 Zn of the surface", "atoms_like_it_with_itself": 1, "bond_lengths_ang": {"C": [1.4], "surface Zn": [2.09, 2.21, 2.21]}, "height_over_the_clean_face's_outermost_heavy_atom_ang": 0.0, "binding_energy_eV": {"r²SCAN": 534.25, "HSE06": 534.21, "PBEsol": 534.4}, "shifts": [{"from": "the substrate's own line", "eV": {"r²SCAN": 0.97, "HSE06": 1.09, "PBEsol": 0.88}, "initial-state_part_in_r²SCAN_eV": 0.32, "final-state_part_in_r²SCAN_eV": 0.65}, {"from": "free EtOH's O bonded to H and C", "eV": {"r²SCAN": -4.52, "HSE06": -4.55, "PBEsol": -4.43}, "initial-state_part_in_r²SCAN_eV": -1.56, "final-state_part_in_r²SCAN_eV": -2.96}], "in_r²SCAN": {"bader_charge_without_and_with_the_hole_e": [-1.21, -0.74], "species'_gain_of_bader_electrons_with_the_hole": 0.29, "correction_for_the_hole's_images_already_included_eV": 3.04}}, {"line": "C 1s", "atom": "C2", "which_is": "C in C2H5O, bonded to 2 H, O and C", "atoms_like_it_with_itself": 1, "bond_lengths_ang": {"H": [1.1, 1.1], "O": [1.4], "C": [1.52]}, "height_over_the_clean_face's_outermost_heavy_atom_ang": 1.4, "binding_energy_eV": {"r²SCAN": 289.9, "HSE06": 289.98, "PBEsol": 289.84}, "shifts": [{"from": "free EtOH's C bonded to 2 H, O and C", "eV": {"r²SCAN": -2.44, "HSE06": -2.39, "PBEsol": -2.51}, "initial-state_part_in_r²SCAN_eV": -0.8, "final-state_part_in_r²SCAN_eV": -1.64}], "in_r²SCAN": {"bader_charge_without_and_with_the_hole_e": [0.58, -0.53], "species'_gain_of_bader_electrons_with_the_hole": 0.18, "correction_for_the_hole's_images_already_included_eV": 3.25}}, {"line": "C 1s", "atom": "C3", "which_is": "C in C2H5O, bonded to 3 H and C", "atoms_like_it_with_itself": 1, "bond_lengths_ang": {"H": [1.09, 1.09, 1.1], "C": [1.52]}, "height_over_the_clean_face's_outermost_heavy_atom_ang": 2.0, "binding_energy_eV": {"r²SCAN": 288.84, "HSE06": 288.93, "PBEsol": 288.77}, "shifts": [{"from": "free EtOH's C bonded to 3 H and C", "eV": {"r²SCAN": -1.9, "HSE06": -1.81, "PBEsol": -2.0}, "initial-state_part_in_r²SCAN_eV": -0.43, "final-state_part_in_r²SCAN_eV": -1.47}], "in_r²SCAN": {"bader_charge_without_and_with_the_hole_e": [-0.01, -1.12], "species'_gain_of_bader_electrons_with_the_hole": 0.13, "correction_for_the_hole's_images_already_included_eV": 3.34}}, {"line": "Zn 2p3/2", "atom": "Zn4", "which_is": "surface Zn bonded to 4 O, and to O of the species", "atoms_like_it_with_itself": 2, "bond_lengths_ang": {"O": [1.98, 2.05, 2.05, 2.21], "species O": [2.21]}, "height_over_the_clean_face's_outermost_heavy_atom_ang": -1.1, "binding_energy_eV": {"r²SCAN": 1024.48, "HSE06": 1024.56, "PBEsol": 1024.39}, "shifts": [{"from": "the substrate's own line", "eV": {"r²SCAN": 0.41, "HSE06": 0.5, "PBEsol": 0.3}, "initial-state_part_in_r²SCAN_eV": 0.12, "final-state_part_in_r²SCAN_eV": 0.29}], "in_r²SCAN": {"bader_charge_without_and_with_the_hole_e": [1.32, 1.88], "correction_for_the_hole's_images_already_included_eV": 2.84}}, {"line": "Zn 2p3/2", "atom": "Zn5", "which_is": "surface Zn bonded to 3 O, and to O of the species", "atoms_like_it_with_itself": 1, "bond_lengths_ang": {"O": [1.94, 1.94, 1.95], "species O": [2.09]}, "height_over_the_clean_face's_outermost_heavy_atom_ang": -1.4, "binding_energy_eV": {"r²SCAN": 1024.34, "HSE06": 1024.41, "PBEsol": 1024.31}, "shifts": [{"from": "the substrate's own line", "eV": {"r²SCAN": 0.27, "HSE06": 0.35, "PBEsol": 0.22}, "initial-state_part_in_r²SCAN_eV": 0.18, "final-state_part_in_r²SCAN_eV": 0.09}], "in_r²SCAN": {"bader_charge_without_and_with_the_hole_e": [1.27, 1.84], "correction_for_the_hole's_images_already_included_eV": 2.81}}], "agreement_of_the_functionals": {"shifts_whose_sign_they_agree_on": 6, "shifts_whose_sign_they_disagree_on": 0, "their_mean_span": "0.16 eV, or 9% of the shifts' mean size"}, "clean_face's_top_atoms'_binding_energies_in_r²SCAN_eV": ["O bonded to H and 3 Zn, 0.0 Å deep: 534.63", "Zn bonded to 5 O, 1.1 Å deep: 1024.53", "Zn bonded to 4 O, 1.4 Å deep: 1024.38", "O bonded to 4 Zn, 1.7 Å deep: 533.29", "O bonded to 4 Zn, 2.1 Å deep: 533.06"], "structure": {"about": "In Å, with z along the outward normal. The atoms with lines are numbered, and the rest of the species and the slab's nearest atoms follow.", "cell_ang": [[11.174, 0.0, 0.0], [-5.587, 9.677, 0.0], [0.0, 0.0, 24.0]], "atoms": ["O1 0.00 0.00 0.00", "C2 -0.03 0.00 1.40", "C3 1.39 -0.02 1.96", "Zn4 0.99 -1.61 -1.15", "Zn5 -1.56 0.00 -1.39", "H 1.94 0.86 1.62", "H 1.92 -0.91 1.62", "H 1.39 -0.02 3.06", "H -0.58 -0.88 1.77", "H -0.56 0.89 1.78", "O -0.74 1.61 -2.10", "O -0.74 -1.61 -2.10", "O -3.48 0.00 -1.73", "O 2.12 0.00 -1.74", "O 2.11 -3.23 -1.73", "Zn 0.99 1.61 -1.15", "O 0.01 -3.21 0.01", "H -0.12 -3.23 0.96", "H -0.12 3.23 0.96", "O 0.01 3.21 0.00", "Zn -1.56 -3.22 -1.38", "Zn -3.49 0.00 -3.74", "O -1.69 0.00 -4.57", "Zn -0.71 1.61 -4.02", "Zn -0.71 -1.61 -4.02", "Zn -1.56 3.22 -1.38", "Zn 0.99 -4.84 -1.13", "Zn 2.10 0.00 -3.74", "Zn 2.10 -3.23 -3.74", "O 1.20 -1.62 -4.47", "Zn -4.60 -1.62 -1.13", "Zn -4.60 1.61 -1.12", "Zn 4.03 0.00 -1.38", "Zn 4.03 -3.23 -1.39"]}, "run_times": ["the ground state of a slab in VASP, in PBEsol and then r²SCAN and then HSE06, with its answer to a field (120 atoms): 2,274 s on 16 vCPUs (AMD EPYC).", "a core hole of a slab in VASP, in PBEsol and then r²SCAN and then HSE06, 5 runs (120 atoms): 1,067 to 1,443 s each on 16 vCPUs (AMD EPYC, Intel Xeon)."]}